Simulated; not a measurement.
{"formula": "AgInSe2", "space_group": "R-3m", "property": "shifts of the vibrations at Γ with pressure", "method": {"name": "harmonic modes at Γ, from force constants by perturbation theory in r²SCAN, in cells with 2% less and more volume, with the shape and atoms relaxed", "program": "The DFT code, with our own scripts for the modes and their slopes", "known_error": "In our only test on a metal, Sb, the slope was nearly twice the measured one, while in 14 insulators without moments, half of 62 measured slopes, all under 10 cm⁻¹ per GPa, were met within 0.4."}, "notes": ["A Grüneisen parameter is −d ln ν/d ln V, and a slope is that times the frequency over the bulk modulus, both at zero pressure and 0 K.", "Under 50 cm⁻¹ neither a Grüneisen parameter nor a slope counts as a value, since a small error in the forces can change them much.", "In our tests, two codes' Grüneisen parameters differed by up to 0.15 for lines above 170 cm⁻¹, and mostly by up to 0.4 for those from 90 to 150, and none under 90 was compared. For a line near 90 cm⁻¹ that pressure softens fast, they were −5.9 and −4.4.", "The k-points can move a metal's low modes far: in our tests a denser mesh raised one by half in one metal, and made a large imaginary one real in another.", "The remaining notes are on the crystal's structure and ground state.", "A real form can lie above another if it is made at high pressure or temperature. DFT can also misrank two forms, as r²SCAN puts rutile above anatase, and hcp Co above bcc.", "r²SCAN puts Cu's and Ag's filled d levels too high, so such a compound's gap is typically 0.6 to 1.1 eV too narrow, and can close."], "caution": "Some of these results are doubtful; see the notes after them.", "structure": {"cell": {"a": 3.964, "c": 19.891}, "sites": [["Ag", "3a", 0, 0, 0], ["In", "3b", 0, 0, 0.5], ["Se", "6c", 0, 0, 0.2464]], "relaxed_in": "r²SCAN", "starting_structure": "a calculated one from the Materials Project"}, "values": {"highest_mode_slope_cm-1_per_GPa": 2.7, "highest_mode_gruneisen_parameter": 1.03, "least_gruneisen_parameter_of_modes_from_50_cm-1": 1.03, "modes": [{"frequency_cm-1": 38, "symmetry": "Eg", "allowed_in": "Raman", "gruneisen_parameter": null, "slope_cm-1_per_GPa": null, "kinetic_energy_and_motion": "Se 100%"}, {"frequency_cm-1": 65, "symmetry": "Eu", "allowed_in": "infrared", "gruneisen_parameter": 5.9, "slope_cm-1_per_GPa": 5.8, "kinetic_energy_and_motion": "Ag 71%, Se 19%; stretches Ag–Se"}, {"frequency_cm-1": 91, "symmetry": "A2u", "allowed_in": "infrared", "gruneisen_parameter": 4.2, "slope_cm-1_per_GPa": 5.9, "kinetic_energy_and_motion": "Ag 67%, Se 30%; stretches Ag–Se"}, {"frequency_cm-1": 116, "symmetry": "Eu", "allowed_in": "infrared", "gruneisen_parameter": 2.4, "slope_cm-1_per_GPa": 4.2, "kinetic_energy_and_motion": "In 60%, Se 39%; stretches In–Se"}, {"frequency_cm-1": 161, "symmetry": "A1g", "allowed_in": "Raman", "gruneisen_parameter": 1.6, "slope_cm-1_per_GPa": 3.8, "kinetic_energy_and_motion": "Se 100%"}, {"frequency_cm-1": 175, "symmetry": "A2u", "allowed_in": "infrared", "gruneisen_parameter": 1.03, "slope_cm-1_per_GPa": 2.7, "kinetic_energy_and_motion": "In 68%, Se 28%; stretches In–Se"}], "bulk_modulus_GPa": 66, "percent_change_of_axes_for_1_percent_of_volume": {"a": 0.29, "c": 0.42}}, "measured": ["Measured on AgInSe2 (chalcopyrite, I-42d): bulk modulus 42 GPa."], "ground_state": {"method": "r²SCAN", "program": "dft", "energy_above_hull_meV_per_atom": 66, "magnetic_order": "none"}, "notes_on_the_results": {"notes": ["If it's really a metal, free electrons largely hide the infrared lines.", "A separate calculation of its harmonic spectrum, by frozen waves, found no imaginary mode at its own wavevectors.", "The remaining notes are on the crystal's structure and ground state.", "The crystal lies 66 meV per atom above another structure of this formula, a measured one (COD 1509409) in space group I-42d."]}, "run_times": {"this_property": ["r²SCAN relaxation in a fixed cell, 5 runs (4 atoms, 2,704 k-points): from 14 s (1 step) to 24 s (3 steps) on 16 vCPUs (AMD EPYC), summing to 87 s.", "r²SCAN DFPT Γ-point phonons with their ground state, 3 runs (4 atoms, 2,704 k-points): 6.0 to 6.2 min each on 16 vCPUs (AMD EPYC), summing to 18 min.", "Together these used 5.3 vCPU-hours."]}}